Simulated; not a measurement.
{"formula": "SrPd2Ge2", "space_group": "I4/mmm", "property": "surface energy and work function", "of": {"face": "(0 0 1)", "termination": "half a plane of Sr, with Ge at 1.33 Å beneath it as cut"}, "method": {"name": "r²SCAN on a slab", "program": "dft", "known_error": "In our r²SCAN tests, work functions were 0.2 eV too low on average and up to 0.7 (37 faces of 16 crystals), and five elements' mean surface energies within 21% of measurement; compounds' are untested."}, "notes": ["The surface stress is rough: in our test on one face of a metal, it went from 0.8 to 1.9 N/m with the mesh and the thickness.", "The cut leaves half of one plane on each side, and a face that ends in a whole plane can have very different values.", "The cut breaks 20.6 Sr–Ge (3.39 Å), 20.6 Sr–Pd (3.38 Å) and 5.1 Ge–Ge (2.66 Å) bonds per nm², for the two new faces together.", "The slab is bare and stoichiometric. A learned potential (PET-OMat) chose its cut and starting positions, from which r²SCAN relaxed it. A reconstruction may have been missed, and no other thickness was tried."], "values": {"surface_energy_J_per_m2": 1.0, "work_function_eV": 1.75, "tensile_surface_stress_averaged_over_directions_N_per_m": 0.5, "outer_atoms_move_out_from_slab_middle_A": {"Sr": -0.28}}, "structure": {"cell": {"a": 4.41, "c": 10.233}, "sites": [["Sr", "2a", 0, 0, 0], ["Pd", "4d", 0, 0.5, 0.25], ["Ge", "4e", 0, 0, 0.3702]], "relaxed_in": "r²SCAN", "starting_structure": "a calculated one from the Materials Project", "slab": {"atoms": 30, "thickness_A": 15.3, "surface_cell": {"a": 6.24, "b": 6.24, "gamma": 90.0}}}, "ground_state": {"method": "r²SCAN", "program": "dft", "energy_above_hull_meV_per_atom": 0, "magnetic_order": "none"}, "notes_on_the_results": {"notes": ["Another cut of this face gives 1.0 J/m², as the mean of its two sides."]}, "run_times": {"this_property": ["The learned potential PET-OMat, first guess at the structure, which DFT may not use (5 atoms): 17 s on 4 vCPUs (Intel Xeon).", "The learned potential PET-OMat, screening and relaxations of candidate slabs, 3 runs (at most 112 atoms): from 36 s (1 face) to 3.0 min (12 faces) on 16 vCPUs (AMD EPYC), summing to 4.3 min.", "r²SCAN relaxation in a fixed cell, 5 runs (cell with vacuum): from 20 s (15 atoms, 81 k-points, 4 steps) to 87 s (40 atoms, 35 k-points, 4 steps) on 16 vCPUs (AMD EPYC), summing to 5.0 min.", "r²SCAN single point, 6 runs: from 23 s (10 atoms, 1,053 k-points) to 2.0 min (40 atoms, 70 k-points, cell with vacuum) on 16 vCPUs (AMD EPYC), summing to 6.2 min.", "r²SCAN single point, 4 runs: from 23 s (5 atoms, 13×13×13 k-mesh) to 96 s (5 atoms, 2,275 k-points) on 4 vCPUs (AMD EPYC), summing to 4.1 min.", "Together these used 4.4 vCPU-hours.", "These runs were for 5 cuts of its faces together."]}}